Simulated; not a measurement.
{"formula": "Mn14CoRu", "space_group": "Cmmm", "property": "relaxed structure and formation energy", "method": {"name": "r²SCAN", "program": "dft", "known_error": "On magnetic metals in our tests, it missed measured formation enthalpies by 0.08 eV per atom and volumes by 2% on average. Its competing phases and elements may have used any of our builds. Put on one zero, their energies agreed within 0.13 meV per atom in nine of ten, but about one magnetic run in fifty ended in another state."}, "notes": ["A learned potential took the relaxation's first steps, and DFT finished it. No distortion of lower symmetry was looked for, except any that an order of spins or orbitals brings, so the crystal may be unstable against one.", "The hull is built from a list of measured and predicted phases of these elements, in the same method. Most of those were relaxed by a learned potential and then loosely by DFT, which in a few left the potential's cell as it was.", "In our tests the cohesive energies of 22 transition metals missed by 0.4 eV per atom on average, and a compound carries its elements' errors in proportion.", "The states at the Fermi level are averaged over about 0.1 eV.", "A label such as Mn1 counts that element's sites, in the structure's order.", "The formation energy is relative to antiferromagnetic δ-Mn (lower in r²SCAN than its usual form), ferromagnetic fcc Co (lower in r²SCAN than its usual form) and hcp Ru.", "Our list of phases has no other structure of this formula, so none was compared.", "r²SCAN puts the magnetic metals Cr, Fe and Co too low in energy beside many of their compounds, so one that has been made can seem unstable, most of all where that element is among its competing phases. In our tests, the formation energies of CoSb, Co₂P, Zr₂Co, HfCo₂, FeGe, FeSi and Cr₃Si lay about 0.1 to 0.2 eV per atom above measured ones, but those of Pt's alloys with Cr or Fe (CrPt₃, FePt, FePt₃ and Fe₃Pt) lay about as far below.", "r²SCAN can give a metal moments that are too large, or that the real one lacks, and can choose the wrong order.", "r²SCAN's large moments on Mn made several metals' volumes over 5% too large in our tests."], "caution": "Some of these results are doubtful; see the notes after them.", "structure": {"cell": {"a": 6.363, "b": 8.443, "c": 8.448}, "sites": [["Mn", "2a", 0, 0, 0], ["Mn", "2b", 0.5, 0, 0], ["Mn", "4e", 0.25, 0.25, 0], ["Mn", "4f", 0.25, 0.25, 0.5], ["Mn", "8n", 0, 0.243, 0.2592], ["Mn", "8o", 0.2615, 0, 0.2587], ["Co", "2c", 0.5, 0, 0.5], ["Ru", "2d", 0, 0, 0.5]], "relaxed_in": "r²SCAN", "before_relaxation": {"source": "a calculated one from the Alexandria database", "space_group": "Amm2", "cell": {"a": 8.213, "b": 5.141, "c": 8.739}, "sites": [["Mn", "2a", 0, 0, 0], ["Mn", "2a", 0, 0, 0.4968], ["Mn", "4c", 0.2478, 0, 0.6809], ["Mn", "4c", 0.2568, 0, 0.1862], ["Mn", "4d", 0, 0.2499, 0.7478], ["Mn", "4e", 0.5, 0.2498, 0.1017], ["Mn", "8f", 0.2481, 0.2476, 0.4336], ["Co", "2b", 0.5, 0, 0.354], ["Ru", "2b", 0.5, 0, 0.8542]]}}, "values": {"formation_energy_eV_per_atom": -0.054, "energy_above_hull_meV_per_atom": 27, "cohesive_energy_eV_per_atom": 3.57, "band_gap_eV": 0.0, "states_at_fermi_level_per_eV_per_atom": 0.51, "unenhanced_sommerfeld_coefficient_mJ_per_K2_per_mol_of_atoms": 1.2, "density_g_per_cm3": 6.8, "volume_Å3_per_atom": 14.18, "magnetic_order": "ferrimagnetic", "kind_of_order_is_decided_in_this_method": true, "net_moment_μB_per_formula_unit": 8.72, "dimensions_of_bonding": 3, "is_polar": false, "nearest_neighbours_Å": {"Mn–Co": 2.54, "Mn–Mn": 2.58, "Mn–Ru": 2.63}, "neighbours": {"Mn1": "12 Mn (4 at 2.64, 4 at 2.75 and 4 at 3.00 Å)", "Mn2 and Mn3": "12 Mn (8 at 2.64 to 2.71 and 4 at 3.04 to 3.08 Å)", "Mn4": "8 Mn (4 at 2.58 and 4 at 2.94 Å), 2 Ru at 2.64 Å and 2 Co at 2.64 Å", "Mn5": "10 Mn at 2.58 to 3.08 Å, 1 Ru at 2.89 Å and 1 Co at 2.97 Å", "Mn6": "1 Co at 2.54 Å, 1 Ru at 2.63 Å and 11 Mn at 2.64 to 3.04 Å", "Co": "12 Mn (4 at 2.54, 4 at 2.64 and 4 at 2.97 Å)", "Ru": "12 Mn (4 at 2.63, 4 at 2.64 and 4 at 2.89 Å)"}, "shortest_distances_of_other_pairs_Å": {"Co–Ru": 3.18}, "lowest_mixture_of_other_formulas": [{"formula": "Mn", "share_of_atoms": 0.562}, {"formula": "Mn3Ru", "space_group": "P4/mmm", "share_of_atoms": 0.25, "formation_energy_eV_per_atom": -0.151, "structure_is_from": "our own calculations"}, {"formula": "Mn2Co", "space_group": "I4/mmm", "share_of_atoms": 0.188, "formation_energy_eV_per_atom": -0.227, "structure_is_from": "our own calculations"}], "energy_above_that_mixture_meV_per_atom": 27}, "notes_on_the_results": {"notes": ["The crystal's relaxation moved far from the starting structure.", "The crystal's relaxation began in space group Amm2 with 16 atoms in the primitive cell, and ended within 0.03 Å of the higher symmetry of space group Cmmm."]}, "run_times": {"relaxation_and_ground_state": ["The learned potential PET-OMat, first guess at the structure, which DFT may not use (16 atoms): 13 s on 4 vCPUs (AMD EPYC).", "r²SCAN single point, with its SCF unconverged (16 atoms, 48 k-points, spin-polarised): 5.2 min on 4 vCPUs (Intel Xeon).", "r²SCAN single point, 2 runs (16 atoms, spin-polarised): 3.1 min (48 k-points) and 13 min (256 k-points, light settings) on 16 vCPUs (Intel Xeon).", "r²SCAN relaxation, 7 runs (16 atoms, spin-polarised): from 49 s (180 k-points, 2 steps) to 6.0 min (256 k-points, 20 steps) on 16 vCPUs (Intel Xeon), summing to 20 min.", "r²SCAN single point, 92 runs (spin-polarised): from 15 s (16 atoms, 192 k-points, light settings) to 5.2 min (16 atoms, 240 k-points, light settings) on 16 vCPUs, summing to 1.7 h.", "r²SCAN single point with band energies (16 atoms, 960 k-points, bands at 184 k-points, spin-polarised): 2.5 min on 16 vCPUs (Intel Xeon).", "Together these used 37 vCPU-hours."]}}